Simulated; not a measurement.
{"formula": "LaNiSn", "space_group": "Pnma", "property": "vacancy", "of": {"defect": "La vacancy", "charge": 0}, "method": {"name": "r²SCAN supercell, relaxed in a fixed cell", "program": "dft", "known_error": "In 25 pure metals the vacancy's energy was 0.3 eV from the measured one on average and up to 1.1 eV off; no alloy or metallic compound was checked, and of magnetic compounds only two oxides, whose O vacancies were 0.3 and 0.9 eV too high."}, "notes": ["It is in a supercell of 48 atoms that repeats every 10.7 Å.", "In the compound the chemical potential of La is at most its element's, and wherever it is lower, the vacancy costs less by as much.", "The values leave out spin–orbit coupling."], "values": {"formation_energy_with_its_atom_put_in_its_element_eV": 2.91, "the_same_with_no_atom_moved_eV": 3.41, "element_as": "double hcp La (space group P6_3/mmc)", "change_of_net_moment_muB": 0.0}, "structure": {"cell": {"a": 7.856, "b": 4.747, "c": 7.216}, "sites": [["La", "4c", 0.0355, 0.25, 0.1859], ["Ni", "4c", 0.3293, 0.25, 0.9262], ["Sn", "4c", 0.1782, 0.25, 0.6045]], "relaxed_in": "r²SCAN", "starting_structure": "a calculated one from the Materials Project"}, "ground_state": {"method": "r²SCAN", "program": "dft", "energy_above_hull_meV_per_atom": 3, "magnetic_order": "none"}, "notes_on_the_results": {"notes": ["Relaxing moves the nearest atoms: 4 Ni by 0.08 Å outwards on average; 6 Sn by between 0.30 Å inwards and 0.16 Å outwards.", "A learned potential (PET-OMat) gave DFT its first guess, and found no other low minimum by pushing the atoms around this vacancy. From the undistorted crystal, DFT reached the same energy."]}, "run_times": {"this_property": ["The learned potential PET-OMat, relaxations of a supercell with a vacancy (47 atoms, 1 defect position): 47 s on 16 vCPUs (AMD EPYC).", "r²SCAN relaxation in a fixed cell, 3 runs (16 k-points, 5 steps): from 48 s to 64 s (both of those: 47 atoms) on 16 vCPUs (AMD EPYC), summing to 2.8 min.", "r²SCAN single point, 7 runs: from 19 s (12 atoms, 512 k-points) to 3.2 min (47 atoms, 128 k-points) on 16 vCPUs (AMD EPYC), summing to 9.8 min.", "r²SCAN single point (12 atoms, 64 k-points): 15 s on 4 vCPUs (AMD EPYC).", "Together these used 3.6 vCPU-hours.", "Its runs, timed or not, include those on the perfect crystal, but not any shared ones behind its element's energy."]}}